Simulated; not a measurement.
{"formula": "Y2O3", "space_group": "C2/m", "property": "point defect", "of": {"defect": "Y vacancy", "site": ["Y", "4i", 0.1906, 0, 0.137]}, "method": {"name": "r²SCAN supercell at one k-point, searched from several starting structures in PBEsol, corrected for its size, and set against HSE06's band edges", "program": "VASP 6.6.1, with our DFT code for the band edges and the permittivity, and pydefect 0.10.1 for the correction", "known_error": "This sort of defect wasn't checked systematically, but donors' levels deeper than 0.1 eV were 0.4 eV from measured ones on average, and anion vacancies' 0.6 eV; formation energies were 0.5 eV off for Schottky and Frenkel pairs, nearly all in halides, and a like calculation of neutral oxygen vacancies was 0.8 eV off."}, "notes": ["Only the nearest neighbours are listed, so longer bonds may be left out.", "The remaining notes are on the crystal's structure and ground state.", "A real form can lie above another if it is made at high pressure or temperature. DFT can also misrank two forms, as r²SCAN puts rutile above anatase, and hcp Co above bcc.", "The gap in r²SCAN is typically 20 to 30% too narrow, by our tests."], "caution": "Some of these results are doubtful; see the notes after them.", "values": {"stable_charges": null, "transition_levels": null, "formation_energy_with_fermi_level_at_valence_band_top_eV": null, "formation_energy_with_fermi_level_in_mid_gap_eV": null}, "structure": {"cell": {"a": 13.947, "b": 3.489, "c": 8.613, "beta": 100.2}, "sites": [["Y", "4i", 0.1353, 0, 0.4875], ["Y", "4i", 0.1906, 0, 0.137], ["Y", "4i", 0.4671, 0, 0.1866], ["O", "2a", 0, 0, 0], ["O", "4i", 0.0291, 0, 0.6569], ["O", "4i", 0.2934, 0, 0.3767], ["O", "4i", 0.3254, 0, 0.0302], ["O", "4i", 0.3724, 0, 0.7177]], "relaxed_in": "r²SCAN", "starting_structure": "a calculated one from the Materials Project"}, "ground_state": {"method": "r²SCAN", "program": "our DFT code", "energy_above_hull_meV_per_atom": 34, "magnetic_order": "none"}, "notes_on_the_results": {"notes": ["Charges from +3 to −3 were calculated, in a supercell of 75 atoms whose images lie 10.2 Å apart. There, at one mean-value k-point, away from Γ, VASP relaxed 69 defect structures with PBEsol, and then, with r²SCAN, the best at each charge that the defect held. A relaxation stops, often at its first step in the second functional, once it is predicted to gain under 4 meV more in the first or 8 meV in the second, and that gain is counted. One that runs out of steps may have up to 50 meV left. The size correction (after Kumagai and Oba) uses a static permittivity of 17 to 26 by axis. Of three sites it is on the one that is lowest at a charge of −3, by 0.05 and 0.21 eV in PBEsol. Its other charges were started only there, and on another site its levels may differ.", "The band edges are HSE06's, by our DFT code, 5.6 eV apart. Aligned by the mean electrostatic potential, HSE06's valence-band top lies 0.74 eV below r²SCAN's, and its conduction-band bottom 0.27 eV above r²SCAN's, whose gap is 4.59 eV with the supercell's settings. Unless it is said below, a deep level stays put while those edges move, so its depth changes by that edge's shift.", "The defect's levels aren't settled, since at a charge of +2 and +1 a run didn't finish or didn't settle.", "The study goes on without counting those runs of the defect, so none of the numbers below is settled. As the Fermi level rises through the gap, the defect's charge goes from +3 to +2, then −2, then −3. (+3/+2) lies 0.75 eV above the valence-band top and 4.86 eV below the conduction-band bottom. (+2/−2) isn't settled: at a charge of +1, a state that holds its electron may be missing. The charge of +2 may not be stable at all, since the state at a charge of 0 may lie lower. (−2/−3) lies 1.73 eV above the valence-band top and 3.88 eV below the conduction-band bottom: its hole traps itself on a pair of O that were 2.83 Å apart. That comes from the closed shell's own orbital, counted from the band edge, which avoids the self-interaction that spreads such a carrier. This level moves with that edge, so HSE06's shift is no part of its depth.", "At a charge of −3, its 7 nearest O (at first 2.23 to 2.71 Å away) move about 0.25 Å outwards. At a charge of +2, with one unpaired electron and 87% of the atoms' spin on three O, one O atom nearby moves 1.2 Å, and then has 1 O at 1.50 Å, while 2 other O atoms move 0.6 to 0.8 Å towards the site, and 4 atoms have between them formed 2 O–O bonds of 1.39 to 1.50 Å. At a charge of +3, one O atom nearby moves 1.3 Å, and then has 1 O at 1.50 Å, while 2 other O atoms move 0.7 to 1.2 Å, and 5 atoms have between them formed 3 O–O bonds of 1.46 to 1.50 Å. At a charge of −2 the defect has the trapped hole. It is shared by two O, which close from 2.83 to 2.35 Å and hold 54% and 29% of its orbital.", "Formation energy, not settled: 1.31 eV with the Fermi level in mid-gap (3.15 eV at the valence-band top and −7.10 eV at the conduction-band bottom), under the conditions of growth that favour the defect most, with a chemical potential, counted from the element at 0 K, of −7.94 eV for Y, in equilibrium with O₂ gas at 1000 K and 1 bar. Under the conditions that favour it least, it costs 7.94 eV more. Where the energy is below zero, the defect would form until it had moved the Fermi level.", "At a charge of −2 the defect can capture an electron from the conduction-band bottom, which frees 3.88 eV. Its luminescence isn't settled, since its levels aren't, so these numbers are only for information. The atoms then move, by 5.9 amu^½ Å in mass-weighted distance, and give 1.41 eV to phonons, so the emission peaks at 2.47 eV. Of that relaxation, 0.34 eV is the correction for the cell's size, mostly for the ions' polarisation beyond it. The motion and its forces are only those within the cell. By the forces that set off that motion, the phonons' mean energy is 49 meV, and so the Huang–Rhys factor is 29. That makes the band 0.62 eV wide at half its height in the cold, and 0.72 eV at 300 K. The two states' parabolas cross 1.1 eV up, which is the classical barrier to capture without light. Any error in HSE06's gap passes into these energies.", "At a charge of +2, +1 and −1 at least one starting structure didn't settle, or rearranged the whole cell, and is left out. At a charge of −1 or above, the vacancy's holes can bond the anions around it in many ways. So further starting structures brought those anions together, or moved one towards the empty site. The most promising new structures, if any, were also relaxed in r²SCAN, and count where it finds them clearly lower. A still lower one isn't ruled out.", "These further numbers aren't settled. States at a charge of +1 and 0 aren't counted, since this method can't put a further, loosely held hole on the same footing as the trapped first one. If they are counted, then by r²SCAN's own states, at +3, +2, +1, 0, −1, −2 and −3, without the trapped one, (+2/+1) lies 0.84 eV above the valence-band top, (+1/0) lies 1.06 eV above the valence-band top and (0/−1) lies 1.17 eV above the valence-band top.", "The remaining notes are on the crystal's structure and ground state.", "The crystal lies 34 meV per atom above another structure of this formula, a measured one (COD 1513300) in space group Ia-3."]}, "run_times": {"this_property": ["Our DFT code, r²SCAN single point (15 atoms, 60 k-points): 8 s on 4 vCPUs (AMD EPYC).", "Our DFT code, HSE06 single point with band energies (15 atoms, 36 k-points, bands at 3 k-points): 51 s on 16 vCPUs (AMD EPYC).", "Our DFT code, r²SCAN single point with band energies (15 atoms, 108 k-points, bands at 4 k-points): 9 s on 4 vCPUs (AMD EPYC).", "Our DFT code, r²SCAN DFPT Γ-point phonons, permittivity and Born charges with their ground state (15 atoms, 60 k-points, further k-points of its own for the field's response): 31 s on 16 vCPUs (Intel Xeon).", "pydefect, finite-size charge corrections, 81 runs: 2 to 7 s each on 4 vCPUs, summing to 3.6 min.", "Its runs, timed or not, include those on the perfect crystal, and any on an element, but not those behind its hull of competing phases."]}}